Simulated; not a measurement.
{"formula": "NbCrSi", "space_group": "P-62m", "property": "plasma frequency and Fermi velocity", "method": {"name": "r²SCAN", "program": "The DFT code and BoltzTraP2 26.3.1", "known_error": "In our tests on 28 metals, its plasma frequencies missed the measured ones by 13% in the median and were mostly too high, most of all in the magnets Fe and FeSn, at 1.7 and 2.6 times the measured."}, "notes": ["BoltzTraP2 interpolated the bands from 140 irreducible k-points. The sums over the Fermi surface are at 300 K, without spin–orbit coupling. The plasma frequency is Drude's, unscreened. All electrons are taken to have one mean free path λ, which isn't calculated. Correlations that make electrons heavier are left out.", "These are the figures of the magnetic order that is given, and can change much with that order.", "The remaining notes are on the crystal's structure and ground state.", "r²SCAN puts the magnetic metals Cr, Fe and Co too low in energy beside many of their compounds, so one that has been made can seem unstable, most of all where that element is among its competing phases.", "r²SCAN can give a metal moments that are too large, or that the real one lacks, and can choose the wrong order."], "caution": "The crystal's structure or ground state is in some doubt; see the notes after the results.", "structure": {"cell": {"a": 6.467, "c": 3.646}, "sites": [["Nb", "3f", 0.4157, 0, 0], ["Cr", "3g", 0.7552, 0, 0.5], ["Si", "1a", 0, 0, 0], ["Si", "2d", "1/3", "2/3", 0.5]], "relaxed_in": "r²SCAN", "starting_structure": "a calculated one from the Materials Project"}, "values": {"plasma_frequency_eV": 1.96, "rms_fermi_velocity_1e5_m_per_s": 2.17, "resistivity_times_mean_free_path_1e-16_ohm_m2": 30.9, "lowest_plasma_frequency_eV": 1.81, "highest_plasma_frequency_eV": 2.24, "resistivity_times_mean_free_path_along_best_axis_1e-16_ohm_m2": 24.9, "resistivity_times_mean_free_path_along_worst_axis_1e-16_ohm_m2": 35.2, "spin_polarisation_of_current_percent": -16}, "ground_state": {"method": "r²SCAN", "program": "dft", "energy_above_hull_meV_per_atom": 29, "magnetic_order": "ferromagnetic"}, "notes_on_the_results": {"notes": ["The plasma frequency is 1.81 eV in the ab plane and 2.24 along c, with a root mean square of 1.96.", "The resistivity times λ is 35.2 × 10⁻¹⁶ Ω m² in the ab plane and 24.9 along c, with a harmonic mean of 30.9.", "The mean plasma frequency is 1.27 eV for the majority spin and 1.49 eV for the minority spin, which add in squares. In these sums the two spins have 0.29 and 0.17 states per eV and atom, with root-mean-square velocities of 1.78 and 2.71 × 10⁵ m/s. With one relaxation time, the current's spin polarisation is 16%, in favour of the minority spin.", "The remaining notes are on the crystal's structure and ground state.", "The crystal lies 29 meV per atom above another structure of this formula, one from our own calculations in space group Pnma."]}, "run_times": {"this_property": ["r²SCAN single point with band energies, 3 runs (9 atoms, 896 k-points, spin-polarised): from 31 s (bands at 56 k-points) to 83 s (bands at 320 k-points) on 16 vCPUs, summing to 2.8 min.", "BoltzTraP2, band interpolation and Boltzmann transport, 2 runs (9 atoms, 12 bands): 5 s (56 irreducible k-points) and 6 s (140 irreducible k-points) on 4 vCPUs (Intel Xeon).", "Together these used 45 vCPU-minutes."]}}